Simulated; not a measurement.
{"formula": "KYCoBr6", "space_group": "C2", "property": "effective masses", "method": {"name": "r²SCAN+U+rVV10 without spin–orbit coupling or phonons, as the bare bands' conductivity masses, averaged over each edge's carriers at 300 K", "program": "The DFT code and BoltzTraP2 26.3.1"}, "notes": ["A carrier's mass is the harmonic mean over directions.", "The distance to the next band is the least at one k-point, among the states within 0.1 eV of the edge.", "The masses are averaged over magnetic domains.", "The moments are held in their order, which a real crystal may have lost at 300 K. Another order, even of nearly the same energy, can halve or double a heavy mass.", "Values are capped at 50 mₑ. A heavier mass is only rough, and the interpolation's noise can make it far too light.", "These masses can depend strongly on the U, and with the same U two codes differed by a quarter in one of our tests. Real carriers in such a crystal may hop as small polarons, which are left out.", "The remaining notes are on the crystal's structure and ground state.", "The crystal's structure is within 0.1 Å of space group P312.", "In our tests on five chlorides and bromides, the gap in r²SCAN with a U was up to 1.5 eV too narrow.", "r²SCAN+U+rVV10 can choose the wrong magnetic order, or give one to a crystal that really has none.", "With a U, an order of the d orbitals can distort a crystal far more than it really does."], "caution": "Some of these results are doubtful; see the notes after them.", "values": {"electron_mass_mₑ": "over 50", "electron_masses_by_direction_mₑ": {"along b": "over 50", "along a": "over 50", "along c": "over 50"}, "electron_density_of_states_mass_mₑ": 17, "effective_density_of_conduction_states_at_300_K_per_cm3": 1.7e+21, "distance_to_the_next_conduction_band_of_its_spin_eV": 0.46, "hole_mass_mₑ": 11, "hole_masses_by_direction_mₑ": {"along b": 7.4, "along a": 9.0, "along c": 31}, "hole_density_of_states_mass_mₑ": 11, "effective_density_of_valence_states_at_300_K_per_cm3": 8.7e+20, "distance_to_the_next_valence_band_of_its_spin_eV": 0.01}, "structure": {"cell": {"a": 6.964, "b": 12.114, "c": 6.955, "beta": 90.19}, "sites": [["K", "2a", 0, 0, 0], ["Y", "2b", 0, 0.6665, 0.5], ["Co", "2b", 0, 0.3337, 0.5], ["Br", "4c", 0.1275, 0.4908, 0.7256], ["Br", "4c", 0.1693, 0.1886, 0.7223], ["Br", "4c", 0.1984, 0.8206, 0.7234]], "relaxed_in": "r²SCAN+U+rVV10 (U = 2.3 eV on Co)", "starting_structure": "a calculated one from the Alexandria database"}, "ground_state": {"method": "r²SCAN+U+rVV10", "program": "dft", "energy_above_hull_meV_per_atom": 38, "magnetic_order": "antiferromagnetic", "kind_of_order_is_decided_in_this_method": false}, "notes_on_the_results": {"notes": ["Electrons: 55 mₑ along b, 160 along a and 210 along c, with a harmonic mean of 100. Their density-of-states mass, with all bands and valleys, is 16.7 mₑ. At the edge's own wavevector, the next band of its spin lies 0.50 eV higher. Among the states within 0.1 eV of the edge, that vertical distance falls to about 0.46 eV.", "The magnetic cell is twice as large as the crystal's primitive cell. That folds the bands, so the next band can be the same one, brought from another wavevector.", "The remaining notes are on the crystal's structure and ground state.", "The crystal's relaxation began in space group P312 with 9 atoms in the primitive cell, and didn't keep that symmetry.", "The magnetic order is undecided, since the lowest states are too close to rank with confidence.", "The gap depends on the order: in r²SCAN+U+rVV10 and on the same k-points, another state, with a net moment of 3.0 μB per formula unit, has a gap that is 0.06 eV narrower."], "on_the_method": {"known_error": "We have no test on magnets or on bands as narrow as its electrons' and holes', whose masses depend strongly on the functional and the U, and whose real carriers often hop as small polarons."}}, "run_times": {"this_property": ["r²SCAN+U+rVV10 single point with band energies, 6 runs (18 atoms, 80 k-points, spin-polarised): from 40 s (bands at 1 k-point) to 8.9 min (bands at 320 k-points) on 16 vCPUs (Intel Xeon), summing to 21 min.", "BoltzTraP2, band interpolation and Boltzmann transport (18 atoms, 22 bands, 319 irreducible k-points): 8 s on 4 vCPUs (AMD EPYC).", "Together these used 5.5 vCPU-hours."]}}